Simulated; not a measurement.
{"formula": "Ca3Al3NbSi2O14", "space_group": "P321", "property": "Raman spectrum", "method": {"name": "harmonic modes at Γ, from force constants, Born charges and Raman tensors by perturbation theory in r²SCAN, with Placzek's formula for a powder's areas at 532 nm and 300 K, off resonance", "program": "The DFT code, with our own scripts for the modes, their symmetries and their areas", "known_error": "In our tests on 40 insulators, half of 110 measured Raman lines were met within 1.4%, and nine in ten within 7%; the line of largest area was the one that is measured strongest in 8 of 10 crystals (whose spectra we took from memory), and no efficiency was set against a measured one."}, "notes": ["Strongest means of largest area. Widths aren't calculated, and a narrow line may stand taller.", "Only a few kinds of bond are examined in naming a mode's motion, so it may also stretch others.", "The remaining notes are on the crystal's structure and ground state.", "In a wide-gap oxide of Ti, V, Nb, Ta, Mo or W, the gap in r²SCAN is typically 0 to 15% below the measured edge of absorption, by our tests."], "caution": "Some of these results are doubtful; see the notes after them.", "values": {"lines_allowed_by_symmetry": 32, "strongest_line_cm-1": 818, "strongest_line_percent_of_area": 18, "strongest_line_efficiency_1e-9_per_cm_per_sr": 33, "total_efficiency_1e-9_per_cm_per_sr": 180, "lines": [{"frequency_cm-1": 105, "symmetry": "E", "area_percent_of_strongest": 4, "kinetic_energy_and_motion": "Ca 79%"}, {"frequency_cm-1": 148, "symmetry": "E", "area_percent_of_strongest": 16, "kinetic_energy_and_motion": "O 40%, Al 27%, Ca 21%"}, {"frequency_cm-1": 161, "symmetry": "E", "area_percent_of_strongest": 27, "kinetic_energy_and_motion": "O 39%, Ca 37%"}, {"frequency_cm-1": 179, "symmetry": "E", "area_percent_of_strongest": 10, "kinetic_energy_and_motion": "O 58%, Si 21%"}, {"frequency_cm-1": 184, "symmetry": "A1", "area_percent_of_strongest": 2, "kinetic_energy_and_motion": "Ca 55%, O 26%"}, {"frequency_cm-1": 193, "symmetry": "E", "area_percent_of_strongest": 20, "kinetic_energy_and_motion": "O 67%"}, {"frequency_cm-1": 228, "symmetry": "E", "area_percent_of_strongest": 3, "kinetic_energy_and_motion": "Ca 50%, O 44%"}, {"frequency_cm-1": 229, "symmetry": "A1", "area_percent_of_strongest": 6, "kinetic_energy_and_motion": "O 74%, Si 16%"}, {"frequency_cm-1": 237, "symmetry": "E", "area_percent_of_strongest": 6, "kinetic_energy_and_motion": "Ca 47%, O 45%"}, {"frequency_cm-1": 257, "symmetry": "A1", "area_percent_of_strongest": 8, "kinetic_energy_and_motion": "Ca 41%, O 41%"}, {"frequency_cm-1": 278, "symmetry": "A1", "area_percent_of_strongest": 46, "kinetic_energy_and_motion": "O 94%"}, {"frequency_cm-1": 303, "symmetry": "E", "area_percent_of_strongest": "<1", "kinetic_energy_and_motion": "O 66%, Al 26%"}, {"frequency_cm-1": 318, "symmetry": "E", "area_percent_of_strongest": 5, "kinetic_energy_and_motion": "O 68%, Ca 17%"}, {"frequency_cm-1": 338, "symmetry": "E", "area_percent_of_strongest": 3, "kinetic_energy_and_motion": "O 67%, Al 26%"}, {"frequency_cm-1": 360, "symmetry": "E", "area_percent_of_strongest": 44, "kinetic_energy_and_motion": "O 67%, Al 28%"}, {"frequency_cm-1": 387, "symmetry": "E", "area_percent_of_strongest": "<1", "kinetic_energy_and_motion": "O 72%, Al 21%"}, {"frequency_cm-1": 457, "symmetry": "E", "area_percent_of_strongest": 5, "kinetic_energy_and_motion": "O 84%"}, {"frequency_cm-1": 469, "symmetry": "E", "area_percent_of_strongest": 7, "kinetic_energy_and_motion": "O 81%, Si 15%"}, {"frequency_cm-1": 477, "symmetry": "A1", "area_percent_of_strongest": 51, "kinetic_energy_and_motion": "O 52%, Al 41%"}, {"frequency_cm-1": 495, "symmetry": "E", "area_percent_of_strongest": 3, "kinetic_energy_and_motion": "O 84%"}, {"frequency_cm-1": 586, "symmetry": "E", "area_percent_of_strongest": 2, "kinetic_energy_and_motion": "O 78%"}, {"frequency_cm-1": 588, "symmetry": "A1", "area_percent_of_strongest": 93, "kinetic_energy_and_motion": "O 97%"}, {"frequency_cm-1": 635, "symmetry": "E", "area_percent_of_strongest": 1, "kinetic_energy_and_motion": "O 60%, Al 22%, Si 16%"}, {"frequency_cm-1": 647, "symmetry": "A1", "area_percent_of_strongest": 33, "kinetic_energy_and_motion": "O 74%"}, {"frequency_cm-1": 686, "symmetry": "E", "area_percent_of_strongest": 3, "kinetic_energy_and_motion": "O 55%, Al 24%, Si 16%"}, {"frequency_cm-1": 702, "symmetry": "E", "area_percent_of_strongest": 2, "kinetic_energy_and_motion": "O 71%, Al 27%"}, {"frequency_cm-1": 766, "symmetry": "E", "area_percent_of_strongest": 20, "kinetic_energy_and_motion": "O 66%, Al 34%"}, {"frequency_cm-1": 818, "symmetry": "A1", "area_percent_of_strongest": 100, "kinetic_energy_and_motion": "O 94%"}, {"frequency_cm-1": 903, "symmetry": "E", "area_percent_of_strongest": 1, "kinetic_energy_and_motion": "O 66%, Si 33%; stretches Si–O"}, {"frequency_cm-1": 920, "symmetry": "A1", "area_percent_of_strongest": 17, "kinetic_energy_and_motion": "O 88%; stretches Si–O"}, {"frequency_cm-1": 953, "symmetry": "E", "area_percent_of_strongest": 2, "kinetic_energy_and_motion": "O 67%, Si 33%; stretches Si–O"}, {"frequency_cm-1": 998, "symmetry": "A1", "area_percent_of_strongest": 13, "kinetic_energy_and_motion": "O 61%, Si 38%; stretches Si–O"}], "optical_modes_by_where_symmetry_allows_them": {"Raman": "10A1", "infrared": "12A2", "Raman and infrared": "22E"}, "mean_electronic_permittivity": 3.16}, "structure": {"cell": {"a": 8.011, "c": 4.911}, "sites": [["Ca", "3e", 0.4232, 0, 0], ["Al", "3f", 0.7435, 0, 0.5], ["Nb", "1a", 0, 0, 0], ["Si", "2d", "1/3", "2/3", 0.4558], ["O", "2d", "1/3", "2/3", 0.7812], ["O", "6g", 0.0905, 0.2269, 0.7579], ["O", "6g", 0.155, 0.6835, 0.3197]], "relaxed_in": "r²SCAN", "starting_structure": "a calculated one from the Materials Cloud three-dimensional crystals database, as copied in the data set Massive Atomic Diversity"}, "ground_state": {"method": "r²SCAN", "program": "dft", "energy_above_hull_meV_per_atom": 17, "magnetic_order": "none"}, "notes_on_the_results": {"notes": ["The line at 588 cm⁻¹ is 93% as strong as the strongest, so a small error could make them change places.", "In the vibration at 818 cm⁻¹, with the largest move of an atom taken as 0.1 Å, the first-order changes of length include +0.02 Å for Si–O (1.60 to 1.64 Å long), −0.09 to 0.00 Å for Al–O (1.76 to 1.78 Å long), +0.09 Å for Nb–O (1.98 Å long) and −0.01 to +0.02 Å for Ca–O (2.36 to 2.62 Å long, and changing most at 2.36).", "For the three strongest lines, the sites with at least 15% of the kinetic energy are: O2 (89%) in the A1 line at 818 cm⁻¹; O2 (97%) in the A1 line at 588 cm⁻¹; Al (41%), O2 (31%) and O3 (18%) in the A1 line at 477 cm⁻¹. An element's sites are numbered in the structure's order.", "Polar modes are given at their transverse frequencies, with only the Raman area that is scattered within about 15 cm⁻¹ of those. Their longitudinal and oblique waves scatter at other frequencies, up to 1053 cm⁻¹, and are left out of the lines, the total and the shares.", "A separate calculation of its harmonic spectrum, by frozen waves, found no imaginary mode at its own wavevectors."]}, "run_times": {"this_property": ["r²SCAN DFPT Γ-point phonons, permittivity and Born charges with their ground state (23 atoms, 36 k-points, further k-points of its own for the field's response): 42 s on 16 vCPUs (AMD EPYC).", "r²SCAN DFPT Raman tensors and χ⁽²⁾ with their ground state (23 atoms, 16 k-points, 36-point k-mesh for the density and further k-points of its own for the field's response): 89 s on 16 vCPUs (AMD EPYC).", "Together these used 35 vCPU-minutes."]}}